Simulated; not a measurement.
{"formula": "KCr3O5", "space_group": "C2/m", "property": "a calculation that gave no result", "of": {"calculation": "magnetocrystalline anisotropy", "settings": {"functional": "r2SCAN", "self-consistent": false}}, "method": {"name": "magnetocrystalline anisotropy, for the crystal as relaxed in r²SCAN+U (U = 1 eV on Cr)", "program": "dft"}, "notes": ["The remaining notes are on the crystal's structure and ground state.", "In our tests on oxides, the gap in r²SCAN with a U missed measured ones by 0.5 eV on average, and was about as often too wide as too narrow.", "r²SCAN+U can choose the wrong magnetic order, or give one to a crystal that really has none."], "caution": "The crystal's structure or ground state is in some doubt; see the notes after the results.", "structure": {"cell": {"a": 16.38, "b": 2.974, "c": 10.102, "beta": 123.78}, "sites": [["K", "4i", 0.2461, 0, 0.3195], ["Cr", "2a", 0, 0, 0], ["Cr", "2c", 0, 0, 0.5], ["Cr", "4i", 0.3385, 0, 0.1104], ["Cr", "4i", 0.4727, 0, 0.721], ["O", "4i", 0.068, 0, 0.8817], ["O", "4i", 0.0954, 0, 0.4263], ["O", "4i", 0.2361, 0, 0.8838], ["O", "4i", 0.4195, 0, 0.8502], ["O", "4i", 0.4338, 0, 0.3479]], "relaxed_in": "r²SCAN+U (U = 1 eV on Cr)", "starting_structure": "a guess, made by putting other elements into another crystal's structure, and relaxing or resizing it with learned potentials"}, "ground_state": {"method": "r²SCAN+U", "program": "dft", "energy_above_hull_meV_per_atom": 0, "magnetic_order": "ferrimagnetic", "kind_of_order_is_decided_in_this_method": false}, "notes_on_the_results": {"notes": ["The anisotropy is not settled, since the spins' response to spin–orbit coupling comes out unstable. An unstable response may be the method's fault, or the calculated collinear order may be no minimum.", "The remaining notes are on the crystal's structure and ground state.", "The magnetic order is undecided, since the lowest states are too close to rank with confidence."]}, "run_times": {"this_calculation": ["r²SCAN single point with force-theorem magnetic anisotropy, stopped by an error, 3 runs (18 atoms, 48 k-points, spin-polarised): 35 to 58 s each on 16 vCPUs (Intel Xeon), summing to 2.3 min."]}}